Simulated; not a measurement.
{"formula": "KYMnS3", "space_group": "Cmcm", "property": "effective masses", "method": {"name": "r²SCAN+rVV10 without spin–orbit coupling or phonons, as the bare bands' conductivity masses, averaged over each edge's carriers at 300 K", "program": "The DFT code and BoltzTraP2 26.3.1"}, "notes": ["A carrier's mass is the harmonic mean over directions.", "The distance to the next band is the least at one k-point, among the states within 0.1 eV of the edge.", "The masses are averaged over magnetic domains.", "The moments are held in their order, which a real crystal may have lost at 300 K. Another order, even of nearly the same energy, can halve or double a heavy mass.", "The remaining notes are on the crystal's structure and ground state.", "Without a U, the gap in r²SCAN+rVV10 of a compound with moments on an open d shell can be several times too narrow.", "r²SCAN+rVV10 can choose the wrong magnetic order, or give one to a crystal that really has none."], "caution": "Some of these results are doubtful; see the notes after them.", "structure": {"cell": {"a": 3.998, "b": 13.877, "c": 10.607}, "sites": [["K", "4c", 0, 0.2579, 0.25], ["Y", "4a", 0, 0, 0], ["Mn", "4c", 0, 0.5374, 0.25], ["S", "4c", 0, 0.9393, 0.25], ["S", "8f", 0, 0.3735, 0.5628]], "relaxed_in": "r²SCAN+rVV10", "starting_structure": "a calculated one from the Alexandria database"}, "values": {"electron_mass_mₑ": 3.0, "electron_masses_by_direction_mₑ": {"along a": 2.1, "along c": 2.2, "along b": 18}, "electron_density_of_states_mass_mₑ": 3.9, "effective_density_of_conduction_states_at_300_K_per_cm3": 1.9e+20, "distance_to_the_next_conduction_band_of_its_spin_eV": 0.06, "hole_mass_mₑ": 3.2, "hole_masses_by_direction_mₑ": {"along b": 1.9, "along c": 4.3, "along a": 5.4}, "hole_density_of_states_mass_mₑ": 4.9, "effective_density_of_valence_states_at_300_K_per_cm3": 2.7e+20, "distance_to_the_next_valence_band_of_its_spin_eV": 0.0}, "ground_state": {"method": "r²SCAN+rVV10", "program": "dft", "energy_above_hull_meV_per_atom": 38, "magnetic_order": "antiferromagnetic"}, "notes_on_the_results": {"notes": ["The magnetic cell is twice as large as the crystal's primitive cell. That folds the bands, so the next band can be the same one, brought from another wavevector."], "on_the_method": {"known_error": "We have no test on magnets or on bands as narrow as its electrons' and holes', whose masses depend strongly on the functional, and whose real carriers often hop as small polarons."}}, "run_times": {"this_property": ["r²SCAN+rVV10 single point with band energies, 7 runs (24 atoms, 72 k-points, spin-polarised): from 28 s (bands at 2 k-points) to 3.1 min (bands at 254 k-points) on 16 vCPUs (Intel Xeon), summing to 13 min.", "BoltzTraP2, band interpolation and Boltzmann transport (24 atoms, 20 bands, 744 irreducible k-points): 29 s on 4 vCPUs (AMD EPYC).", "Together these used 3.6 vCPU-hours."]}}